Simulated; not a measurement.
{"formula": "ZnWO4", "space_group": "C2/c", "property": "phonon spectrum", "method": {"name": "harmonic phonons by finite displacements in r²SCAN+rVV10", "program": "The DFT code for the forces and phonopy 4.13 for the interpolation, with our own scripts for the force constants and sums", "known_error": "In our tests of r²SCAN on insulators without moments, the highest optical frequency at Γ, without any longitudinal shift, was typically 1.3% from the measured one (91 crystals) and the entropy at 298 K 1.2% (62), with nine in ten within about 6 and 4%, but one soft polar mode was 30% too low."}, "notes": ["The force constants are from frozen waves at 6 distinct wavevectors, on a superlattice that is at least 9 Å across.", "The LO–TO splitting is from Born charges and ε∞ found by perturbation theory with r²SCAN.", "The optical frequencies at Γ are without the shift of the longitudinal modes.", "The sums over the modes are given whether or not the crystal survives to each temperature, and leave out anharmonicity and thermal expansion.", "An instability between the calculated wavevectors could be missed, as could a weak one to a uniform strain.", "The Debye temperature is that of a Debye spectrum with the same mean frequency, and can lie far from the usual one, which rests on the sound waves.", "The dispersion's lines are in the reciprocal axes of the conventional cell, and run from Γ up to the wave that doubles the primitive cell. A point with * is interpolated, which is least sure for the lowest branches, and can make a real mode imaginary. At ζ = 0 the longitudinal modes have their shift for that direction. On a superlattice under 10 Å across, a low mode with * can be off by half or more, as one was in our test of HfVGe.", "Wavevectors q are in the reciprocal axes of the conventional cell. After ≡ comes the shortest equivalent one.", "The values leave out spin–orbit coupling.", "The remaining notes are on the crystal's structure and ground state.", "In a wide-gap oxide of Ti, V, Nb, Ta, Mo or W, the gap in r²SCAN+rVV10 is typically 0 to 15% below the measured edge of absorption, by our tests."], "caution": "Some of these results are doubtful; see the notes after them.", "structure": {"cell": {"a": 6.424, "b": 12.383, "c": 4.757, "beta": 131.7}, "sites": [["Zn", "4e", 0, 0.119, 0.25], ["W", "4e", 0, 0.5914, 0.25], ["O", "8f", 0.2251, 0.4551, 0.2557], ["O", "8f", 0.2282, 0.3222, 0.7672]], "relaxed_in": "r²SCAN+rVV10", "starting_structure": "a calculated one from the Alexandria database"}, "values": {"has_imaginary_modes": false, "highest_frequency_cm-1": 933, "optical_frequencies_at_gamma_cm-1": [70, 103, 104, 135, 151, 159, 161, 172, 208, 210, 212, 218, 270, 300, 340, 363, 390, 391, 402, 425, 451, 472, 486, 497, 510, 603, 708, 724, 733, 815, 816, 901, 914], "highest_longitudinal_frequency_at_gamma_cm-1": 933, "frequencies_at_zone_boundary_cm-1": {"q = (1, 0, 0) ≡ (0, 1, 0)": [32, 42, 44, 52, 96, 107, 125, 140, 162, 164, 191, 197, 212, 218, 230, 281, 288, 338, 364, 386, 396, 402, 448, 464, 472, 483, 499, 525, 602, 723, 734, 766, 817, 819, 916, 922], "q = (1/2, 1/2, 0)": [50, 61, 88, 102, 109, 132, 138, 139, 174, 177, 195, 196, 229, 234, 248, 271, 287, 304, 354, 364, 364, 392, 425, 461, 478, 488, 498, 515, 662, 706, 711, 734, 858, 884, 896, 909], "q = (1, 0, 1/2)": [66, 66, 83, 83, 112, 112, 127, 127, 172, 172, 185, 185, 223, 223, 286, 286, 313, 313, 350, 350, 396, 396, 438, 438, 473, 473, 523, 523, 668, 668, 772, 772, 824, 824, 912, 912], "q = (0, 0, 1/2)": [67, 67, 101, 101, 112, 112, 126, 126, 172, 172, 186, 186, 221, 221, 296, 296, 313, 313, 347, 347, 395, 395, 434, 434, 484, 484, 511, 511, 670, 670, 777, 777, 823, 823, 908, 908], "q = (1/2, 1/2, 1/2)": [68, 74, 80, 95, 123, 126, 162, 164, 179, 180, 187, 193, 215, 217, 260, 272, 322, 323, 342, 343, 356, 381, 436, 455, 473, 504, 509, 524, 678, 687, 734, 746, 837, 882, 900, 914]}, "dispersion_cm-1": {"(ζ, 0, 0)": {"ζ = 0": [0, 0, 0, 70, 103, 104, 135, 159, 159, 161, 187, 208, 210, 218, 238, 276, 300, 340, 363, 390, 402, 410, 425, 454, 472, 486, 497, 510, 643, 708, 724, 733, 816, 901, 909, 914], "ζ = 1/2*": [50, 62, 88, 102, 109, 131, 137, 141, 174, 177, 194, 196, 229, 239, 245, 271, 285, 304, 355, 363, 364, 392, 426, 460, 481, 485, 499, 515, 662, 706, 711, 734, 858, 885, 894, 909], "ζ = 1": [32, 42, 44, 52, 96, 107, 125, 140, 162, 164, 191, 197, 212, 218, 230, 281, 288, 338, 364, 386, 396, 402, 448, 464, 472, 483, 499, 525, 602, 723, 734, 766, 817, 819, 916, 922]}, "(0, ζ, 0)": {"ζ = 0": [0, 0, 0, 70, 103, 114, 135, 151, 159, 161, 172, 208, 210, 212, 218, 270, 300, 340, 363, 391, 391, 425, 445, 451, 472, 486, 497, 523, 603, 724, 733, 767, 815, 816, 914, 924], "ζ = 1/2*": [23, 25, 30, 65, 99, 110, 129, 146, 158, 164, 182, 203, 210, 216, 225, 273, 296, 339, 363, 388, 393, 413, 446, 462, 468, 485, 498, 524, 603, 723, 734, 767, 816, 817, 915, 923], "ζ = 1": [32, 42, 44, 52, 96, 107, 125, 140, 162, 164, 191, 197, 212, 218, 230, 281, 288, 338, 364, 386, 396, 402, 448, 464, 472, 483, 499, 525, 602, 723, 734, 766, 817, 819, 916, 922]}, "(0, 0, ζ)": {"ζ = 0": [0, 0, 0, 70, 103, 104, 135, 151, 159, 161, 197, 208, 210, 218, 257, 278, 300, 340, 363, 390, 391, 402, 425, 455, 472, 486, 497, 510, 708, 724, 733, 786, 816, 823, 901, 914], "ζ = 1/4*": [51, 66, 72, 83, 100, 109, 152, 155, 163, 175, 188, 193, 213, 231, 267, 285, 290, 319, 351, 377, 387, 412, 432, 444, 476, 478, 499, 513, 676, 709, 762, 783, 820, 822, 902, 913], "ζ = 1/2": [67, 67, 101, 101, 112, 112, 126, 126, 172, 172, 186, 186, 221, 221, 296, 296, 313, 313, 347, 347, 395, 395, 434, 434, 484, 484, 511, 511, 670, 670, 777, 777, 823, 823, 908, 908]}}, "density_of_states": {"bin_width_cm-1": 50, "percent_of_modes": [1, 10, 9, 13, 6, 6, 7, 8, 5, 7, 6, 0, 1, 3, 5, 2, 3, 3, 5]}, "mean_frequency_cm-1": 385, "mean_frequency_by_element_cm-1": {"Zn": 175, "W": 196, "O": 484}, "debye_temperature_of_the_mean_frequency_K": 738, "widest_gap_cm-1": 76, "branch_groups": [{"branches": 28, "range_cm-1": [0, 526], "kinetic_energy_percent": {"O": 59, "Zn": 21, "W": 20}}, {"branches": 4, "range_cm-1": [602, 793], "kinetic_energy_percent": {"O": 94}}, {"branches": 4, "range_cm-1": [815, 933], "kinetic_energy_percent": {"O": 94}}], "zero_point_energy_meV_per_atom": 71.5, "vibrational_free_energy_meV_per_atom": {"50 K": 71, "100 K": 69, "200 K": 59, "298 K": 42, "600 K": -46, "1000 K": -218}, "vibrational_entropy_J_per_K_mol_atoms": {"50 K": 1.8, "100 K": 5.8, "200 K": 13.7, "298 K": 20.3, "600 K": 34.9, "1000 K": 46.9}, "isochoric_heat_capacity_J_per_K_mol_atoms": {"50 K": 3.6, "100 K": 8.3, "200 K": 14.7, "298 K": 18.4, "600 K": 22.7, "1000 K": 24.1}, "isochoric_specific_heat_at_298_K_J_per_g_K": 0.352, "mean_on_site_force_constant_N_per_m": {"Zn": 160, "W": 823, "O": 275}, "rms_displacement_along_one_axis_at_298_K_Å": {"Zn": 0.096, "W": 0.07, "O": 0.092}, "rms_displacement_along_one_axis_at_0_K_Å": {"Zn": 0.045, "W": 0.029, "O": 0.056}, "rms_displacement_by_axis_at_298_K_Å": {"Zn": {"a": 0.079, "b": 0.124, "c": 0.083}, "W": {"a": 0.07, "b": 0.076, "c": 0.064}, "O": {"a": 0.086, "b": 0.095, "c": 0.09}}}, "measured": ["Measured on ZnWO4 (P2/c): heat capacity 29.03 cal/(mol K) (298 K).", "Measured on ZnWO4 (P2/c): heat capacity 30 cal/(mol K) (298 K).", "Measured on ZnWO4 (P2/c): heat capacity 125.5 J/(mol K) (298 K).", "Measured on ZnWO4 (wolframite, monoclinic, P2/c): highest zone-centre phonon 908 cm⁻¹ (powder, 300 K, Raman scattering).", "Measured on ZnWO4 (wolframite, P2/c): highest zone-centre phonon 906.9 cm⁻¹ (highest Raman-active mode (Ag); infrared modes not listed, Raman spectroscopy).", "Measured on ZnWO4 (P2/c): highest zone-centre phonon 906.9 cm⁻¹ (Raman scattering).", "Measured on ZnWO4 (P2/c): standard entropy 119.3 J/(mol K), or 19.88 J/(K·mol of atoms) (298.15 K, evaluated compilation).", "Measured on ZnWO4 (monoclinic, P2/c): standard entropy 130.1 J/(mol K), or 21.68 J/(K·mol of atoms) (298 K).", "Measured on ZnWO4 (monoclinic, P2/c): standard entropy 129.7 J/(mol K) (298 K)."], "ground_state": {"method": "r²SCAN+rVV10", "program": "dft", "energy_above_hull_meV_per_atom": 67, "magnetic_order": "none"}, "notes_on_the_results": {"notes": ["The zone's boundary is listed only where a wave doubles the cell. The softest mode there has 60% of its kinetic energy on W, 24% on Zn and 16% on O, and moves the atoms mostly along c.", "The displacements are rough, since they rest on long waves that slide layers, chains or molecules past one another.", "The remaining notes are on the crystal's structure and ground state.", "The crystal lies 67 meV per atom above another structure of this formula, a measured one (COD 1520641) in space group P2/c."]}, "run_times": {"this_property": ["r²SCAN+rVV10 single point, 21 runs (12 atoms, 72 k-points): 12 to 20 s each on 4 vCPUs (AMD EPYC), summing to 5.7 min.", "r²SCAN+rVV10 single point, 64 runs (24 atoms, 36 k-points): 8 to 15 s each on 16 vCPUs (AMD EPYC), summing to 12 min.", "r²SCAN DFPT permittivity and Born charges with their ground state (12 atoms, 75 k-points, further k-points of its own for the field's response): 10 s on 16 vCPUs (AMD EPYC).", "phonopy, phonon spectrum and thermal properties from given force constants (12 atoms): 19 s on 4 vCPUs (Intel Xeon).", "phonopy, phonon density of states from given force constants (12 atoms): 9 s on 4 vCPUs (Intel Xeon).", "phonopy, phonon dispersion from given force constants (12 atoms): 1 s on 4 vCPUs (Intel Xeon).", "Together these used 3.6 vCPU-hours."]}}